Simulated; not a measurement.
{"formula": "MgNiAu2O6", "space_group": "C2/c", "property": "electric field gradients and quadrupole couplings", "method": {"name": "r²SCAN+U (U = 2.4 eV on Ni)", "program": "our DFT code", "known_error": "These runs use our DFT code's usual PAW data, as the ground state did."}, "notes": ["The gradients are for atoms at rest. Vzz is the tensor's principal value of largest size. A coupling is the size of eQVzz/h, for the isotope's tabulated quadrupole moment Q (Stone, IAEA, INDC(NDS)-0833, 2021). A site's number counts its element's sites in the structure's order.", "Spin–orbit coupling is left out, which can move the gradients at and beside Au. In our tests it moved some heavy elements' by next to nothing, and Bi's in Bi₂Se₃ by over half.", "The gradients are those of the magnetic state, whose order, uneven filling of the orbitals or slight distortion can give a site a gradient or an asymmetry that the structure's symmetry forbids. Where it makes a site's atoms differ, the largest is given. An NQR line leaves out the hyperfine field of that order, which would split it.", "The remaining notes are on the crystal's structure and ground state.", "r²SCAN+U can choose the wrong magnetic order, or give one to a crystal that really has none."], "caution": "Some of these results are doubtful; see the notes after them.", "structure": {"cell": {"a": 9.96, "b": 9.462, "c": 4.948, "beta": 90.96}, "sites": [["Mg", "4e", 0, 0.1083, 0.25], ["Ni", "4e", 0, 0.5952, 0.25], ["Au", "8f", 0.2507, 0.1471, 0.7307], ["O", "8f", 0.1107, 0.0584, 0.9293], ["O", "8f", 0.1064, 0.4451, 0.0677], ["O", "8f", 0.1118, 0.2546, 0.5071]], "relaxed_in": "r²SCAN+U (U = 2.4 eV on Ni)", "starting_structure": "a calculated one from the Alexandria database"}, "values": {"sites": {"Mg": {"Vzz_1e21_V_per_m2": -1.61, "asymmetry": 0.05, "isotope": "25Mg", "quadrupole_coupling_size_MHz": 7.75, "highest_NQR_line_MHz": 2.32}, "Ni": {"Vzz_1e21_V_per_m2": -1.76, "asymmetry": 0.44, "isotope": "61Ni", "quadrupole_coupling_size_MHz": 6.91, "highest_NQR_line_MHz": 3.56}, "Au": {"Vzz_1e21_V_per_m2": 5.08, "asymmetry": 0.85, "Vzz_axis": "at 89° to its shortest bond (to O)", "isotope": "197Au", "quadrupole_coupling_size_MHz": 67.2, "highest_NQR_line_MHz": 37.4}, "O1": {"Vzz_1e21_V_per_m2": -10.9, "asymmetry": 0.83, "isotope": "17O", "quadrupole_coupling_size_MHz": 6.72, "highest_NQR_line_MHz": 1.83}, "O2": {"Vzz_1e21_V_per_m2": -11.6, "asymmetry": 0.78, "isotope": "17O", "quadrupole_coupling_size_MHz": 7.19, "highest_NQR_line_MHz": 1.97}, "O3": {"Vzz_1e21_V_per_m2": -9.3, "asymmetry": 0.12, "isotope": "17O", "quadrupole_coupling_size_MHz": 5.75, "highest_NQR_line_MHz": 1.72}}}, "ground_state": {"method": "r²SCAN+U", "program": "our DFT code", "energy_above_hull_meV_per_atom": 136, "magnetic_order": "ferrimagnetic"}, "notes_on_the_results": {"notes": ["By Löwdin's projections in our DFT code, Au's d orbitals hold 8.89 electrons, and dxy + dx²−y² − (dxz + dyz)/2 − dz² is −0.71, with z along the axis of Vzz. These counts move charge from anions to cations, so they compare only between sites with like neighbours, and to about 0.03 electron. A positive imbalance makes Vzz more positive, but uneven p orbitals, which aren't counted, often outweigh it.", "The gradient at Au is less sure than the known error says. Those of linear gold(I) were 11 to 38% too small, and those of square-planar gold(III) up to 1.9 mm/s off, most of all where the measured one is near zero.", "The gradient at Ni is less sure than the known error says. In our repeats of gradients over 0.3 × 10²¹ V/m² that passed our other checks, our DFT code's and VASP's sizes differed by over a quarter at 17 of 48 sites of Ni, against 4% of the sites of most other elements.", "At Mg, Ni, O1, O2 and O3, a coarser mesh of k-points may change the gradient by up to a quarter, or by 0.04 × 10²¹ V/m² where it is small.", "Where the asymmetry is near 1, Vzz's sign and axis say little.", "The remaining notes are on the crystal's structure and ground state.", "The electrons with a U may settle in several states, and this is the lowest that a search found in this cell.", "The crystal comes out as a metal with its U, which suits insulators: a U favours moments, and an order of charges or orbitals that would open a gap can be missed."]}, "run_times": {"this_property": ["Our DFT code, r²SCAN+U single point with electric field gradients (20 atoms, 900 k-points, spin-polarised): 2.0 min on 16 vCPUs (Intel Xeon).", "Our DFT code, r²SCAN+U single point with electric field gradients on a coarser k-mesh as a check (20 atoms, 384 k-points, spin-polarised): 46 s on 16 vCPUs (Intel Xeon).", "Our DFT code, r²SCAN+U single point (20 atoms, 384 k-points, spin-polarised): 63 s on 16 vCPUs (AMD EPYC).", "Together these used 61 vCPU-minutes."]}}